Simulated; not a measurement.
{"material": "amorphous ErYO₃ on GaN", "family": "amorphous insulators on GaN and silicon carbide", "design": {"channel": "GaN", "host": "Y", "guest": "Er", "share": 0.5, "nitrogen": 0}, "what": "one periodic stack of partly crystallised ErYO₃ and GaN(0001), with two interfaces", "formula": "Er21Ga120Y21H18N120O72", "method": "Quenched from the melt with the learned potential PET-MAD, and partly relaxed in r²SCAN (our DFT code) with the channel's inner planes held. The barriers use this stack's line-up, HSE06 edges for the channel, and dielectric-dependent PBE0 edges for the vibrating glass. The channel is two mirrored halves, whose backs are capped with hydrogen and face each other across a gap.", "check_against_measurements": {"summary": "Barriers for holes were compared with 18 photoemission values from three groups, mostly of simple oxides on GaN. A change of insulator within one group's values was 0.63 eV off, against 1.03 eV for predicting no change, but among the metal oxides alone it was hardly better than predicting no change. Barriers for electrons failed the same check (1.6 eV off, no better than no change), and oxynitrides, the interface's own dipole and the other properties are unchecked.", "properties": {"barrier for holes": {"bar": "missed, with an error in a change of 0.63 eV, where 0.5 was allowed and predicting no change gives 1.03", "least_change_taken_as_resolved": "0.65 eV"}}, "failed": {"barrier for electrons": "an error in a change of 1.63 eV, against a bar of 0.50 and 1.60 for predicting no change"}}, "known_limit": "Against 12 measured cases on GaN and SiC, ten of this method's conduction edges were within about 0.8 eV, as often high as low. MgO's was about 3 eV too low, and that of an oxide of Al and Ti 1.5 eV too high. So a change in the barrier for electrons between insulators was no better than predicting none. Where our DFT code holds a lanthanide's 4f shell in the core, it uses pslibrary's PAW files with an added f projector. That projector was set by agreement with VASP, so a repeat in VASP isn't wholly independent.", "caveats": ["The learned potential treated Er as Y. DFT has Er with its 4f shell in the core, so the edges leave out any 4f levels.", "By our own rule, a cell is partly crystallised if its cations' strongest Bragg peak is over half a perfect crystal's. Glassy ones have 0.15 to 0.4 of it, and some lie between.", "The hybrid's gaps of these glasses can miss those of real films by about 2 eV either way. Silica's is 9.9 eV against a measured 8.9 (Afanas'ev and Stesmans, 2000), and MgO's barriers on GaN are 2.3 eV for holes and 0.1 for electrons, against a measured 1.2 and 2.8 (Supardan and colleagues, 2019)."], "quench_ps": 13.8, "partly_crystallised": true, "strongest_bragg_peak_of_the_cations": 0.571, "barriers_ev": {"electrons": 1.727, "holes": 0.539}, "r2scan_gap_at_one_k_point_ev": 2.302, "largest_force_left_ev_angstrom": 0.086, "structure_from_learned_potential": {"lattice_angstrom": [[9.567, 5.524, 0.0], [-9.567, 5.524, 0.0], [0.0, 0.0, 48.271]], "sites_fractional": [["Ga", 0.0051, 0.4998, 0.5731], ["Ga", 0.1718, 0.8353, 0.5831], ["Ga", 0.9992, 0.0021, 0.5824], ["Ga", 0.1742, 0.3381, 0.5804], ["Ga", 0.3406, 0.6668, 0.5834], ["Ga", 0.3285, 0.1653, 0.5805], ["Ga", 0.5065, 0.4985, 0.583], ["Ga", 0.6674, 0.8364, 0.5839], ["Ga", 0.4996, 0.0104, 0.5827], ["Ga", 0.666, 0.3301, 0.5729], ["Ga", 0.8395, 0.6695, 0.5829], ["Ga", 0.8346, 0.1679, 0.5806], ["N", 0.1718, 0.668, 0.5686], ["N", 0.3325, 0.0006, 0.5675], ["N", 0.1637, 0.1672, 0.5672], ["N", 0.343, 0.504, 0.5678], ["N", 0.502, 0.8402, 0.5698], ["N", 0.4998, 0.3309, 0.567], ["N", 0.6717, 0.6695, 0.5697], ["N", 0.8327, 0.9998, 0.5682], ["N", 0.6694, 0.1665, 0.5661], ["N", 0.8355, 0.5003, 0.568], ["N", 0.0042, 0.8348, 0.5689], ["N", 0.0029, 0.333, 0.5667], ["Ga", 0.1708, 0.6702, 0.5271], ["Ga", 0.3336, 0.0001, 0.5276], ["Ga", 0.1656, 0.166, 0.5273], ["Ga", 0.3349, 0.5011, 0.5278], ["Ga", 0.501, 0.8346, 0.5287], ["Ga", 0.4972, 0.3331, 0.5264], ["Ga", 0.6669, 0.6676, 0.5286], ["Ga", 0.833, 0.9986, 0.5279], ["Ga", 0.6665, 0.1638, 0.526], ["Ga", 0.8337, 0.5022, 0.5257], ["Ga", 0.0013, 0.8345, 0.5283], ["Ga", 0.0004, 0.3309, 0.5262], ["N", 0.0, 0.5, 0.5142], ["N", 0.1667, 0.8333, 0.5142], ["N", 0.0, 0.0, 0.5142], ["N", 0.1667, 0.3333, 0.5142], ["N", 0.3333, 0.6667, 0.5142], ["N", 0.3333, 0.1667, 0.5142], ["N", 0.5, 0.5, 0.5142], ["N", 0.6667, 0.8333, 0.5142], ["N", 0.5, 0.0, 0.5142], ["N", 0.6667, 0.3333, 0.5142], ["N", 0.8333, 0.6667, 0.5142], ["N", 0.8333, 0.1667, 0.5142], ["Ga", 0.0, 0.5, 0.4736], ["Ga", 0.1667, 0.8333, 0.4736], ["Ga", 0.0, 0.0, 0.4736], ["Ga", 0.1667, 0.3333, 0.4736], ["Ga", 0.3333, 0.6667, 0.4736], ["Ga", 0.3333, 0.1667, 0.4736], ["Ga", 0.5, 0.5, 0.4736], ["Ga", 0.6667, 0.8333, 0.4736], ["Ga", 0.5, 0.0, 0.4736], ["Ga", 0.6667, 0.3333, 0.4736], ["Ga", 0.8333, 0.6667, 0.4736], ["Ga", 0.8333, 0.1667, 0.4736], ["N", 0.1667, 0.6667, 0.4604], ["N", 0.3333, 1.0, 0.4604], ["N", 0.1667, 0.1667, 0.4604], ["N", 0.3333, 0.5, 0.4604], ["N", 0.5, 0.8333, 0.4604], ["N", 0.5, 0.3333, 0.4604], ["N", 0.6667, 0.6667, 0.4604], ["N", 0.8333, 1.0, 0.4604], ["N", 0.6667, 0.1667, 0.4604], ["N", 0.8333, 0.5, 0.4604], ["N", 0.0, 0.8333, 0.4604], ["N", 1.0, 0.3333, 0.4604], ["Ga", 0.1667, 0.6667, 0.4198], ["Ga", 0.3333, 1.0, 0.4198], ["Ga", 0.1667, 0.1667, 0.4198], ["Ga", 0.3333, 0.5, 0.4198], ["Ga", 0.5, 0.8333, 0.4198], ["Ga", 0.5, 0.3333, 0.4198], ["Ga", 0.6667, 0.6667, 0.4198], ["Ga", 0.8333, 1.0, 0.4198], ["Ga", 0.6667, 0.1667, 0.4198], ["Ga", 0.8333, 0.5, 0.4198], ["Ga", 0.0, 0.8333, 0.4198], ["Ga", 1.0, 0.3333, 0.4198], ["N", 0.0, 0.5, 0.4066], ["N", 0.1667, 0.8333, 0.4066], ["N", 0.0, 0.0, 0.4066], ["N", 0.1667, 0.3333, 0.4066], ["N", 0.3333, 0.6667, 0.4066], ["N", 0.3333, 0.1667, 0.4066], ["N", 0.5, 0.5, 0.4066], ["N", 0.6667, 0.8333, 0.4066], ["N", 0.5, 0.0, 0.4066], ["N", 0.6667, 0.3333, 0.4066], ["N", 0.8333, 0.6667, 0.4066], ["N", 0.8333, 0.1667, 0.4066], ["Ga", 0.0, 0.5, 0.366], ["Ga", 0.1667, 0.8333, 0.366], ["Ga", 0.0, 0.0, 0.366], ["Ga", 0.1667, 0.3333, 0.366], ["Ga", 0.3333, 0.6667, 0.366], ["Ga", 0.3333, 0.1667, 0.366], ["Ga", 0.5, 0.5, 0.366], ["Ga", 0.6667, 0.8333, 0.366], ["Ga", 0.5, 0.0, 0.366], ["Ga", 0.6667, 0.3333, 0.366], ["Ga", 0.8333, 0.6667, 0.366], ["Ga", 0.8333, 0.1667, 0.366], ["N", 0.1667, 0.6667, 0.3528], ["N", 0.3333, 1.0, 0.3528], ["N", 0.1667, 0.1667, 0.3528], ["N", 0.3333, 0.5, 0.3528], ["N", 0.5, 0.8333, 0.3528], ["N", 0.5, 0.3333, 0.3528], ["N", 0.6667, 0.6667, 0.3528], ["N", 0.8333, 1.0, 0.3528], ["N", 0.6667, 0.1667, 0.3528], ["N", 0.8333, 0.5, 0.3528], ["N", 0.0, 0.8333, 0.3528], ["N", 1.0, 0.3333, 0.3528], ["H", 0.3333, 1.0, 0.3316], ["H", 0.1667, 0.1667, 0.3316], ["H", 0.3333, 0.5, 0.3316], ["H", 0.5, 0.8333, 0.3316], ["H", 0.6667, 0.6667, 0.3316], ["H", 0.6667, 0.1667, 0.3316], ["H", 0.8333, 0.5, 0.3316], ["H", 0.0, 0.8333, 0.3316], ["H", 1.0, 0.3333, 0.3316], ["Ga", 0.994, 0.4904, 0.9965], ["Ga", 0.163, 0.8255, 0.9987], ["Ga", 0.0051, 0.9924, 0.0015], ["Ga", 0.1586, 0.3243, 0.9982], ["Ga", 0.3287, 0.6607, 0.9982], ["Ga", 0.333, 0.1632, 0.0068], ["Ga", 0.4982, 0.4989, 0.9976], ["Ga", 0.6755, 0.8405, 0.9976], ["Ga", 0.5087, 0.0079, 0.9968], ["Ga", 0.6649, 0.3357, 0.0002], ["Ga", 0.8317, 0.6642, 0.0081], ["Ga", 0.8317, 0.1668, 0.0039], ["N", 0.1619, 0.6587, 0.0121], ["N", 0.3328, 0.9947, 0.0124], ["N", 0.167, 0.1638, 0.0141], ["N", 0.3297, 0.494, 0.0117], ["N", 0.5016, 0.834, 0.0106], ["N", 0.4974, 0.3343, 0.0133], ["N", 0.6647, 0.6669, 0.013], ["N", 0.8394, 0.9985, 0.0141], ["N", 0.6628, 0.1699, 0.0146], ["N", 0.8342, 0.4984, 0.0138], ["N", 0.0018, 0.8269, 0.0152], ["N", 0.0003, 0.3331, 0.0143], ["Ga", 0.1656, 0.6645, 0.0527], ["Ga", 0.3338, 0.9973, 0.0538], ["Ga", 0.1656, 0.1674, 0.0546], ["Ga", 0.3323, 0.4991, 0.0526], ["Ga", 0.5001, 0.8336, 0.0521], ["Ga", 0.5013, 0.3354, 0.0543], ["Ga", 0.6642, 0.6672, 0.0541], ["Ga", 0.8335, 0.999, 0.054], ["Ga", 0.6651, 0.1664, 0.0542], ["Ga", 0.8347, 0.4979, 0.0544], ["Ga", 0.0022, 0.8341, 0.0552], ["Ga", 0.0009, 0.3345, 0.0539], ["N", 0.0, 0.5, 0.0671], ["N", 0.1667, 0.8333, 0.0671], ["N", 0.0, 0.0, 0.0671], ["N", 0.1667, 0.3333, 0.0671], ["N", 0.3333, 0.6667, 0.0671], ["N", 0.3333, 0.1667, 0.0671], ["N", 0.5, 0.5, 0.0671], ["N", 0.6667, 0.8333, 0.0671], ["N", 0.5, 0.0, 0.0671], ["N", 0.6667, 0.3333, 0.0671], ["N", 0.8333, 0.6667, 0.0671], ["N", 0.8333, 0.1667, 0.0671], ["Ga", 0.0, 0.5, 0.1076], ["Ga", 0.1667, 0.8333, 0.1076], ["Ga", 0.0, 0.0, 0.1076], ["Ga", 0.1667, 0.3333, 0.1076], ["Ga", 0.3333, 0.6667, 0.1076], ["Ga", 0.3333, 0.1667, 0.1076], ["Ga", 0.5, 0.5, 0.1076], ["Ga", 0.6667, 0.8333, 0.1076], ["Ga", 0.5, 0.0, 0.1076], ["Ga", 0.6667, 0.3333, 0.1076], ["Ga", 0.8333, 0.6667, 0.1076], ["Ga", 0.8333, 0.1667, 0.1076], ["N", 0.1667, 0.6667, 0.1209], ["N", 0.3333, 1.0, 0.1209], ["N", 0.1667, 0.1667, 0.1209], ["N", 0.3333, 0.5, 0.1209], ["N", 0.5, 0.8333, 0.1209], ["N", 0.5, 0.3333, 0.1209], ["N", 0.6667, 0.6667, 0.1209], ["N", 0.8333, 1.0, 0.1209], ["N", 0.6667, 0.1667, 0.1209], ["N", 0.8333, 0.5, 0.1209], ["N", 0.0, 0.8333, 0.1209], ["N", 1.0, 0.3333, 0.1209], ["Ga", 0.1667, 0.6667, 0.1614], ["Ga", 0.3333, 1.0, 0.1614], ["Ga", 0.1667, 0.1667, 0.1614], ["Ga", 0.3333, 0.5, 0.1614], ["Ga", 0.5, 0.8333, 0.1614], ["Ga", 0.5, 0.3333, 0.1614], ["Ga", 0.6667, 0.6667, 0.1614], ["Ga", 0.8333, 1.0, 0.1614], ["Ga", 0.6667, 0.1667, 0.1614], ["Ga", 0.8333, 0.5, 0.1614], ["Ga", 0.0, 0.8333, 0.1614], ["Ga", 1.0, 0.3333, 0.1614], ["N", 0.0, 0.5, 0.1747], ["N", 0.1667, 0.8333, 0.1747], ["N", 0.0, 0.0, 0.1747], ["N", 0.1667, 0.3333, 0.1747], ["N", 0.3333, 0.6667, 0.1747], ["N", 0.3333, 0.1667, 0.1747], ["N", 0.5, 0.5, 0.1747], ["N", 0.6667, 0.8333, 0.1747], ["N", 0.5, 0.0, 0.1747], ["N", 0.6667, 0.3333, 0.1747], ["N", 0.8333, 0.6667, 0.1747], ["N", 0.8333, 0.1667, 0.1747], ["Ga", 0.0, 0.5, 0.2152], ["Ga", 0.1667, 0.8333, 0.2152], ["Ga", 0.0, 0.0, 0.2152], ["Ga", 0.1667, 0.3333, 0.2152], ["Ga", 0.3333, 0.6667, 0.2152], ["Ga", 0.3333, 0.1667, 0.2152], ["Ga", 0.5, 0.5, 0.2152], ["Ga", 0.6667, 0.8333, 0.2152], ["Ga", 0.5, 0.0, 0.2152], ["Ga", 0.6667, 0.3333, 0.2152], ["Ga", 0.8333, 0.6667, 0.2152], ["Ga", 0.8333, 0.1667, 0.2152], ["N", 0.1667, 0.6667, 0.2285], ["N", 0.3333, 1.0, 0.2285], ["N", 0.1667, 0.1667, 0.2285], ["N", 0.3333, 0.5, 0.2285], ["N", 0.5, 0.8333, 0.2285], ["N", 0.5, 0.3333, 0.2285], ["N", 0.6667, 0.6667, 0.2285], ["N", 0.8333, 1.0, 0.2285], ["N", 0.6667, 0.1667, 0.2285], ["N", 0.8333, 0.5, 0.2285], ["N", 0.0, 0.8333, 0.2285], ["N", 1.0, 0.3333, 0.2285], ["H", 0.3333, 1.0, 0.2496], ["H", 0.1667, 0.1667, 0.2496], ["H", 0.3333, 0.5, 0.2496], ["H", 0.5, 0.8333, 0.2496], ["H", 0.6667, 0.6667, 0.2496], ["H", 0.6667, 0.1667, 0.2496], ["H", 0.8333, 0.5, 0.2496], ["H", 0.0, 0.8333, 0.2496], ["H", 1.0, 0.3333, 0.2496], ["O", 0.832, 0.1848, 0.6176], ["Y", 0.7481, 0.2569, 0.9398], ["Er", 0.4874, 0.6727, 0.7214], ["O", 0.5795, 0.6524, 0.8452], ["Y", 0.5202, 0.6944, 0.9383], ["O", 0.7386, 0.5221, 0.7823], ["O", 0.0814, 0.6895, 0.7906], ["Er", 0.149, 0.4768, 0.6997], ["O", 0.5236, 0.0762, 0.6184], ["O", 0.826, 0.0904, 0.6742], ["Y", 0.0007, 0.7764, 0.821], ["O", 0.2919, 0.4487, 0.729], ["O", 0.0197, 0.9671, 0.9647], ["O", 0.3119, 0.1673, 0.6178], ["Y", 0.2579, 0.7445, 0.7598], ["O", 0.4709, 0.4044, 0.6741], ["O", 0.7255, 0.0617, 0.7986], ["O", 0.1168, 0.5983, 0.7326], ["O", 0.9579, 0.4441, 0.9598], ["Er", 0.8096, 0.2646, 0.7003], ["Er", 0.0512, 0.8121, 0.7048], ["O", 0.128, 0.0044, 0.8096], ["O", 0.7036, 0.8501, 0.9597], ["O", 0.7205, 0.3758, 0.9053], ["Y", 0.9208, 0.5409, 0.758], ["O", 0.4864, 0.2582, 0.7236], ["Er", 0.1212, 0.998, 0.7615], ["O", 0.2942, 0.5971, 0.8453], ["O", 0.5216, 0.5224, 0.9603], ["Y", 0.0075, 0.2277, 0.6455], ["O", 0.7905, 0.134, 0.9679], ["Y", 0.5141, 0.3634, 0.7644], ["O", 0.5471, 0.2675, 0.8037], ["O", 0.1195, 0.0573, 0.7187], ["Er", 0.6564, 0.02, 0.6431], ["O", 0.1576, 0.815, 0.9613], ["Er", 0.2474, 0.7271, 0.8774], ["O", 0.4141, 0.7518, 0.9066], ["O", 0.595, 0.5542, 0.7352], ["Y", 0.1168, 0.4359, 0.9318], ["O", 0.5184, 0.4669, 0.6196], ["O", 0.2483, 0.5615, 0.7851], ["O", 0.2321, 0.8861, 0.9044], ["Er", 0.169, 0.9954, 0.6433], ["O", 0.0815, 0.6718, 0.8479], ["Er", 0.9185, 0.0351, 0.7112], ["O", 0.4495, 0.8436, 0.735], ["Y", 0.3586, 0.4817, 0.6456], ["O", 0.2443, 0.9176, 0.7377], ["Y", 0.62, 0.4827, 0.8273], ["Y", 0.6779, 0.5113, 0.9296], ["Er", 0.4441, 0.0314, 0.7123], ["O", 0.9137, 0.2291, 0.9153], ["O", 0.8743, 0.9854, 0.8545], ["O", 0.8235, 0.4465, 0.7192], ["Y", 0.9054, 0.0302, 0.8099], ["O", 0.2676, 0.2282, 0.7677], ["O", 0.4867, 0.9473, 0.6735], ["Er", 0.9182, 0.0706, 0.9466], ["O", 0.4553, 0.4629, 0.798], ["O", 0.8656, 0.6826, 0.9091], ["Er", 0.6562, 0.467, 0.7008], ["O", 0.969, 0.9956, 0.908], ["O", 0.9418, 0.3809, 0.7824], ["O", 0.1131, 0.278, 0.962], ["O", 0.3204, 0.6525, 0.9597], ["O", 0.8634, 0.6592, 0.6204], ["Er", 0.3424, 0.8564, 0.9384], ["Er", 0.4485, 0.6442, 0.8088], ["O", 0.357, 0.6268, 0.6798], ["Y", 0.7468, 0.2613, 0.8065], ["O", 0.1965, 0.8384, 0.6207], ["O", 0.9169, 0.0164, 0.7611], ["O", 0.3343, 0.1004, 0.6746], ["Y", 0.3125, 0.7733, 0.6532], ["O", 0.1962, 0.3605, 0.8953], ["Er", 0.7629, 0.7666, 0.8737], ["O", 0.4156, 0.353, 0.8508], ["Er", 0.8968, 0.5172, 0.8779], ["O", 0.8358, 0.8062, 0.8038], ["Er", 0.0893, 0.5113, 0.8194], ["O", 0.3527, 0.6613, 0.6208], ["O", 0.9916, 0.2682, 0.7229], ["Er", 0.2991, 0.2579, 0.705], ["O", 0.6564, 0.1213, 0.729], ["Y", 0.0481, 0.8624, 0.927], ["O", 0.5085, 0.0342, 0.9591], ["O", 0.1756, 0.3585, 0.6173], ["Er", 0.7548, 0.7309, 0.7626], ["Er", 0.6685, 0.9716, 0.756], ["O", 0.6733, 0.8478, 0.6226], ["O", 0.5662, 0.7554, 0.7726], ["Y", 0.8192, 0.7977, 0.6461], ["Y", 0.004, 0.1688, 0.8821], ["O", 0.9492, 0.7613, 0.7442], ["O", 0.8172, 0.6312, 0.851], ["O", 0.7026, 0.3394, 0.6661], ["O", 0.5817, 0.6096, 0.9032], ["Y", 0.1308, 0.3459, 0.7641], ["O", 0.113, 0.7049, 0.674], ["O", 0.7154, 0.8484, 0.7226], ["O", 0.8235, 0.6499, 0.678], ["O", 0.9858, 0.3988, 0.6666], ["Y", 0.9081, 0.5418, 0.6545], ["Y", 0.2839, 0.2359, 0.815], ["O", 0.1876, 0.314, 0.6736], ["O", 0.9901, 0.9977, 0.6207], ["O", 0.0865, 0.5658, 0.901], ["O", 0.6683, 0.369, 0.9634], ["Y", 0.4977, 0.2608, 0.6448], ["Er", 0.3927, 0.5052, 0.874], ["O", 0.8755, 0.3764, 0.8415], ["O", 0.9896, 0.9284, 0.6741], ["O", 0.0998, 0.2636, 0.8119]]}, "structure_after_r2scan": {"lattice_angstrom": [[9.567, 5.524, 0.0], [-9.567, 5.524, 0.0], [0.0, 0.0, 48.271]], "sites_fractional": [["Ga", 0.0024, 0.4993, 0.5744], ["Ga", 0.1729, 0.8364, 0.5826], ["Ga", 0.9988, 0.0014, 0.5825], ["Ga", 0.1732, 0.3384, 0.5811], ["Ga", 0.3378, 0.6677, 0.5841], ["Ga", 0.3258, 0.1633, 0.5818], ["Ga", 0.5043, 0.4978, 0.5835], ["Ga", 0.6649, 0.8408, 0.5844], ["Ga", 0.5003, 0.0151, 0.582], ["Ga", 0.662, 0.3237, 0.5762], ["Ga", 0.8398, 0.6711, 0.5839], ["Ga", 0.8356, 0.1689, 0.5804], ["N", 0.1698, 0.6671, 0.5686], ["N", 0.3326, 0.0026, 0.5672], ["N", 0.1634, 0.1679, 0.5677], ["N", 0.3417, 0.5051, 0.5683], ["N", 0.4991, 0.8414, 0.5701], ["N", 0.4984, 0.3295, 0.5679], ["N", 0.6705, 0.6716, 0.5707], ["N", 0.8325, 0.0001, 0.5683], ["N", 0.6717, 0.1668, 0.5654], ["N", 0.8313, 0.4982, 0.5692], ["N", 0.0042, 0.8347, 0.5688], ["N", 0.0036, 0.3344, 0.5669], ["Ga", 0.1701, 0.6695, 0.5274], ["Ga", 0.3336, 0.0007, 0.5276], ["Ga", 0.1657, 0.1662, 0.5278], ["Ga", 0.3349, 0.5012, 0.5282], ["Ga", 0.5005, 0.8349, 0.529], ["Ga", 0.4977, 0.3327, 0.5273], ["Ga", 0.6669, 0.6681, 0.5292], ["Ga", 0.833, 0.9989, 0.5281], ["Ga", 0.6669, 0.1651, 0.526], ["Ga", 0.8322, 0.5011, 0.5268], ["Ga", 0.0011, 0.8343, 0.5285], ["Ga", 0.0006, 0.3314, 0.5266], ["N", 0.0, 0.5, 0.5142], ["N", 0.1667, 0.8333, 0.5142], ["N", 0.0, 0.0, 0.5142], ["N", 0.1667, 0.3333, 0.5142], ["N", 0.3333, 0.6667, 0.5142], ["N", 0.3333, 0.1667, 0.5142], ["N", 0.5, 0.5, 0.5142], ["N", 0.6667, 0.8333, 0.5142], ["N", 0.5, 0.0, 0.5142], ["N", 0.6667, 0.3333, 0.5142], ["N", 0.8333, 0.6667, 0.5142], ["N", 0.8333, 0.1667, 0.5142], ["Ga", 0.0, 0.5, 0.4736], ["Ga", 0.1667, 0.8333, 0.4736], ["Ga", 0.0, 0.0, 0.4736], ["Ga", 0.1667, 0.3333, 0.4736], ["Ga", 0.3333, 0.6667, 0.4736], ["Ga", 0.3333, 0.1667, 0.4736], ["Ga", 0.5, 0.5, 0.4736], ["Ga", 0.6667, 0.8333, 0.4736], ["Ga", 0.5, 0.0, 0.4736], ["Ga", 0.6667, 0.3333, 0.4736], ["Ga", 0.8333, 0.6667, 0.4736], ["Ga", 0.8333, 0.1667, 0.4736], ["N", 0.1667, 0.6667, 0.4604], ["N", 0.3333, 1.0, 0.4604], ["N", 0.1667, 0.1667, 0.4604], ["N", 0.3333, 0.5, 0.4604], ["N", 0.5, 0.8333, 0.4604], ["N", 0.5, 0.3333, 0.4604], ["N", 0.6667, 0.6667, 0.4604], ["N", 0.8333, 1.0, 0.4604], ["N", 0.6667, 0.1667, 0.4604], ["N", 0.8333, 0.5, 0.4604], ["N", 0.0, 0.8333, 0.4604], ["N", 1.0, 0.3333, 0.4604], ["Ga", 0.1667, 0.6667, 0.4198], ["Ga", 0.3333, 1.0, 0.4198], ["Ga", 0.1667, 0.1667, 0.4198], ["Ga", 0.3333, 0.5, 0.4198], ["Ga", 0.5, 0.8333, 0.4198], ["Ga", 0.5, 0.3333, 0.4198], ["Ga", 0.6667, 0.6667, 0.4198], ["Ga", 0.8333, 1.0, 0.4198], ["Ga", 0.6667, 0.1667, 0.4198], ["Ga", 0.8333, 0.5, 0.4198], ["Ga", 0.0, 0.8333, 0.4198], ["Ga", 1.0, 0.3333, 0.4198], ["N", 0.0, 0.5, 0.4066], ["N", 0.1667, 0.8333, 0.4066], ["N", 0.0, 0.0, 0.4066], ["N", 0.1667, 0.3333, 0.4066], ["N", 0.3333, 0.6667, 0.4066], ["N", 0.3333, 0.1667, 0.4066], ["N", 0.5, 0.5, 0.4066], ["N", 0.6667, 0.8333, 0.4066], ["N", 0.5, 0.0, 0.4066], ["N", 0.6667, 0.3333, 0.4066], ["N", 0.8333, 0.6667, 0.4066], ["N", 0.8333, 0.1667, 0.4066], ["Ga", 0.0, 0.5, 0.366], ["Ga", 0.1667, 0.8333, 0.366], ["Ga", 0.0, 0.0, 0.366], ["Ga", 0.1667, 0.3333, 0.366], ["Ga", 0.3333, 0.6667, 0.366], ["Ga", 0.3333, 0.1667, 0.366], ["Ga", 0.5, 0.5, 0.366], ["Ga", 0.6667, 0.8333, 0.366], ["Ga", 0.5, 0.0, 0.366], ["Ga", 0.6667, 0.3333, 0.366], ["Ga", 0.8333, 0.6667, 0.366], ["Ga", 0.8333, 0.1667, 0.366], ["N", 0.1667, 0.6667, 0.3528], ["N", 0.3333, 1.0, 0.3528], ["N", 0.1667, 0.1667, 0.3528], ["N", 0.3333, 0.5, 0.3528], ["N", 0.5, 0.8333, 0.3528], ["N", 0.5, 0.3333, 0.3528], ["N", 0.6667, 0.6667, 0.3528], ["N", 0.8333, 1.0, 0.3528], ["N", 0.6667, 0.1667, 0.3528], ["N", 0.8333, 0.5, 0.3528], ["N", 0.0, 0.8333, 0.3528], ["N", 1.0, 0.3333, 0.3528], ["H", 0.3333, 1.0, 0.3316], ["H", 0.1667, 0.1667, 0.3316], ["H", 0.3333, 0.5, 0.3316], ["H", 0.5, 0.8333, 0.3316], ["H", 0.6667, 0.6667, 0.3316], ["H", 0.6667, 0.1667, 0.3316], ["H", 0.8333, 0.5, 0.3316], ["H", 0.0, 0.8333, 0.3316], ["H", 1.0, 0.3333, 0.3316], ["Ga", 0.0015, 0.4963, 0.9965], ["Ga", 0.1599, 0.8262, 0.9996], ["Ga", 0.0026, 0.994, 0.0008], ["Ga", 0.157, 0.3247, 0.9972], ["Ga", 0.3299, 0.6603, 0.9999], ["Ga", 0.3322, 0.1641, 0.0066], ["Ga", 0.4976, 0.5002, 0.9973], ["Ga", 0.6744, 0.8408, 0.9976], ["Ga", 0.5004, 0.9975, 0.9971], ["Ga", 0.6657, 0.3355, 0.9981], ["Ga", 0.8319, 0.6638, 0.007], ["Ga", 0.8271, 0.1691, 0.0015], ["N", 0.1643, 0.6622, 0.0129], ["N", 0.3299, 0.995, 0.0127], ["N", 0.1657, 0.1644, 0.0137], ["N", 0.3286, 0.4915, 0.0121], ["N", 0.5017, 0.8306, 0.0121], ["N", 0.4991, 0.3351, 0.0124], ["N", 0.6651, 0.6672, 0.0126], ["N", 0.8375, 0.003, 0.0132], ["N", 0.6574, 0.1668, 0.0134], ["N", 0.8354, 0.498, 0.013], ["N", 0.9989, 0.829, 0.0152], ["N", 0.9982, 0.3329, 0.0135], ["Ga", 0.1658, 0.6649, 0.0531], ["Ga", 0.3336, 0.9975, 0.0538], ["Ga", 0.1652, 0.1675, 0.0542], ["Ga", 0.332, 0.4983, 0.0526], ["Ga", 0.5004, 0.8331, 0.0526], ["Ga", 0.5019, 0.3357, 0.0537], ["Ga", 0.6646, 0.6674, 0.0538], ["Ga", 0.8333, 0.0002, 0.0534], ["Ga", 0.6646, 0.1662, 0.0533], ["Ga", 0.8347, 0.4977, 0.0538], ["Ga", 0.0014, 0.8342, 0.0551], ["Ga", 0.0003, 0.3339, 0.0532], ["N", 0.0, 0.5, 0.0671], ["N", 0.1667, 0.8333, 0.0671], ["N", 0.0, 0.0, 0.0671], ["N", 0.1667, 0.3333, 0.0671], ["N", 0.3333, 0.6667, 0.0671], ["N", 0.3333, 0.1667, 0.0671], ["N", 0.5, 0.5, 0.0671], ["N", 0.6667, 0.8333, 0.0671], ["N", 0.5, 0.0, 0.0671], ["N", 0.6667, 0.3333, 0.0671], ["N", 0.8333, 0.6667, 0.0671], ["N", 0.8333, 0.1667, 0.0671], ["Ga", 0.0, 0.5, 0.1076], ["Ga", 0.1667, 0.8333, 0.1076], ["Ga", 0.0, 0.0, 0.1076], ["Ga", 0.1667, 0.3333, 0.1076], ["Ga", 0.3333, 0.6667, 0.1076], ["Ga", 0.3333, 0.1667, 0.1076], ["Ga", 0.5, 0.5, 0.1076], ["Ga", 0.6667, 0.8333, 0.1076], ["Ga", 0.5, 0.0, 0.1076], ["Ga", 0.6667, 0.3333, 0.1076], ["Ga", 0.8333, 0.6667, 0.1076], ["Ga", 0.8333, 0.1667, 0.1076], ["N", 0.1667, 0.6667, 0.1209], ["N", 0.3333, 1.0, 0.1209], ["N", 0.1667, 0.1667, 0.1209], ["N", 0.3333, 0.5, 0.1209], ["N", 0.5, 0.8333, 0.1209], ["N", 0.5, 0.3333, 0.1209], ["N", 0.6667, 0.6667, 0.1209], ["N", 0.8333, 1.0, 0.1209], ["N", 0.6667, 0.1667, 0.1209], ["N", 0.8333, 0.5, 0.1209], ["N", 0.0, 0.8333, 0.1209], ["N", 1.0, 0.3333, 0.1209], ["Ga", 0.1667, 0.6667, 0.1614], ["Ga", 0.3333, 1.0, 0.1614], ["Ga", 0.1667, 0.1667, 0.1614], ["Ga", 0.3333, 0.5, 0.1614], ["Ga", 0.5, 0.8333, 0.1614], ["Ga", 0.5, 0.3333, 0.1614], ["Ga", 0.6667, 0.6667, 0.1614], ["Ga", 0.8333, 1.0, 0.1614], ["Ga", 0.6667, 0.1667, 0.1614], ["Ga", 0.8333, 0.5, 0.1614], ["Ga", 0.0, 0.8333, 0.1614], ["Ga", 1.0, 0.3333, 0.1614], ["N", 0.0, 0.5, 0.1747], ["N", 0.1667, 0.8333, 0.1747], ["N", 0.0, 0.0, 0.1747], ["N", 0.1667, 0.3333, 0.1747], ["N", 0.3333, 0.6667, 0.1747], ["N", 0.3333, 0.1667, 0.1747], ["N", 0.5, 0.5, 0.1747], ["N", 0.6667, 0.8333, 0.1747], ["N", 0.5, 0.0, 0.1747], ["N", 0.6667, 0.3333, 0.1747], ["N", 0.8333, 0.6667, 0.1747], ["N", 0.8333, 0.1667, 0.1747], ["Ga", 0.0, 0.5, 0.2152], ["Ga", 0.1667, 0.8333, 0.2152], ["Ga", 0.0, 0.0, 0.2152], ["Ga", 0.1667, 0.3333, 0.2152], ["Ga", 0.3333, 0.6667, 0.2152], ["Ga", 0.3333, 0.1667, 0.2152], ["Ga", 0.5, 0.5, 0.2152], ["Ga", 0.6667, 0.8333, 0.2152], ["Ga", 0.5, 0.0, 0.2152], ["Ga", 0.6667, 0.3333, 0.2152], ["Ga", 0.8333, 0.6667, 0.2152], ["Ga", 0.8333, 0.1667, 0.2152], ["N", 0.1667, 0.6667, 0.2285], ["N", 0.3333, 1.0, 0.2285], ["N", 0.1667, 0.1667, 0.2285], ["N", 0.3333, 0.5, 0.2285], ["N", 0.5, 0.8333, 0.2285], ["N", 0.5, 0.3333, 0.2285], ["N", 0.6667, 0.6667, 0.2285], ["N", 0.8333, 1.0, 0.2285], ["N", 0.6667, 0.1667, 0.2285], ["N", 0.8333, 0.5, 0.2285], ["N", 0.0, 0.8333, 0.2285], ["N", 1.0, 0.3333, 0.2285], ["H", 0.3333, 1.0, 0.2496], ["H", 0.1667, 0.1667, 0.2496], ["H", 0.3333, 0.5, 0.2496], ["H", 0.5, 0.8333, 0.2496], ["H", 0.6667, 0.6667, 0.2496], ["H", 0.6667, 0.1667, 0.2496], ["H", 0.8333, 0.5, 0.2496], ["H", 0.0, 0.8333, 0.2496], ["H", 1.0, 0.3333, 0.2496], ["O", 0.8324, 0.1914, 0.6173], ["Y", 0.8064, 0.3143, 0.9361], ["Er", 0.475, 0.6818, 0.7226], ["O", 0.5688, 0.6702, 0.8442], ["Y", 0.5151, 0.6988, 0.9389], ["O", 0.7268, 0.531, 0.7785], ["O", 0.0695, 0.7035, 0.7895], ["Er", 0.1426, 0.4771, 0.7012], ["O", 0.5388, 0.1137, 0.6155], ["O", 0.8141, 0.1071, 0.6745], ["Y", 0.9897, 0.791, 0.8204], ["O", 0.2861, 0.4546, 0.7298], ["O", 0.0107, 0.9698, 0.964], ["O", 0.2947, 0.1497, 0.6189], ["Y", 0.2512, 0.7626, 0.7595], ["O", 0.451, 0.3953, 0.6743], ["O", 0.7146, 0.0782, 0.7965], ["O", 0.1183, 0.6171, 0.7309], ["O", 0.9912, 0.4705, 0.959], ["Er", 0.8022, 0.2777, 0.6998], ["Er", 0.0716, 0.8632, 0.7059], ["O", 0.1169, 0.0178, 0.8093], ["O", 0.7019, 0.8574, 0.9597], ["O", 0.7142, 0.3787, 0.9024], ["Y", 0.9157, 0.5624, 0.7542], ["O", 0.475, 0.2661, 0.7234], ["Er", 0.1046, 0.0106, 0.7624], ["O", 0.2773, 0.6012, 0.8443], ["O", 0.5182, 0.5271, 0.9598], ["Y", 0.0014, 0.2404, 0.6468], ["O", 0.7912, 0.1561, 0.9649], ["Y", 0.4946, 0.3792, 0.7629], ["O", 0.5291, 0.2833, 0.8016], ["O", 0.1029, 0.0716, 0.7199], ["Er", 0.6517, 0.0421, 0.6428], ["O", 0.1304, 0.8002, 0.9626], ["Er", 0.2138, 0.704, 0.8777], ["O", 0.3455, 0.6746, 0.9086], ["O", 0.5866, 0.5684, 0.7334], ["Y", 0.145, 0.447, 0.9286], ["O", 0.5036, 0.4599, 0.6201], ["O", 0.238, 0.5788, 0.7846], ["O", 0.2069, 0.8586, 0.9052], ["Er", 0.1494, 0.9761, 0.6438], ["O", 0.0643, 0.6766, 0.8471], ["Er", 0.9023, 0.0437, 0.7108], ["O", 0.4413, 0.8601, 0.7341], ["Y", 0.3507, 0.485, 0.6466], ["O", 0.2422, 0.9427, 0.7385], ["Y", 0.6101, 0.4979, 0.8248], ["Y", 0.6552, 0.5019, 0.9264], ["Er", 0.4392, 0.0449, 0.712], ["O", 0.9274, 0.2311, 0.9139], ["O", 0.8684, 0.9858, 0.8535], ["O", 0.8298, 0.476, 0.7133], ["Y", 0.8897, 0.0407, 0.8088], ["O", 0.2515, 0.2358, 0.7677], ["O", 0.4737, 0.9652, 0.671], ["Er", 0.9129, 0.0758, 0.9458], ["O", 0.4388, 0.4776, 0.797], ["O", 0.8464, 0.6773, 0.9082], ["Er", 0.6358, 0.4677, 0.7001], ["O", 0.9595, 0.9914, 0.908], ["O", 0.9357, 0.4015, 0.7794], ["O", 0.1137, 0.2806, 0.9608], ["O", 0.316, 0.6423, 0.9618], ["O", 0.8654, 0.6698, 0.6215], ["Er", 0.3002, 0.8149, 0.9402], ["Er", 0.4345, 0.6562, 0.8078], ["O", 0.3468, 0.6337, 0.6814], ["Y", 0.732, 0.2803, 0.8012], ["O", 0.2081, 0.8463, 0.6195], ["O", 0.8998, 0.0233, 0.7604], ["O", 0.2996, 0.0889, 0.6777], ["Y", 0.3011, 0.7757, 0.6542], ["O", 0.2033, 0.3562, 0.8935], ["Er", 0.7498, 0.7724, 0.8727], ["O", 0.4135, 0.3718, 0.8493], ["Er", 0.8754, 0.5212, 0.874], ["O", 0.8285, 0.8169, 0.8011], ["Er", 0.0733, 0.5279, 0.8167], ["O", 0.3433, 0.6619, 0.6218], ["O", 0.9812, 0.2784, 0.7226], ["Er", 0.2847, 0.2596, 0.705], ["O", 0.6508, 0.1354, 0.7285], ["Y", 0.0291, 0.8536, 0.927], ["O", 0.4698, 0.9719, 0.9604], ["O", 0.1711, 0.357, 0.6181], ["Er", 0.7471, 0.7452, 0.7602], ["Er", 0.6561, 0.9802, 0.7551], ["O", 0.6647, 0.8668, 0.6229], ["O", 0.553, 0.7635, 0.7713], ["Y", 0.8058, 0.8072, 0.6459], ["Y", 0.0097, 0.1649, 0.8813], ["O", 0.9446, 0.7822, 0.7422], ["O", 0.8035, 0.6445, 0.8496], ["O", 0.6823, 0.3281, 0.6673], ["O", 0.5721, 0.6216, 0.902], ["Y", 0.1182, 0.3563, 0.7643], ["O", 0.1008, 0.7537, 0.671], ["O", 0.7016, 0.8608, 0.7225], ["O", 0.7706, 0.6436, 0.6748], ["O", 0.9853, 0.4189, 0.6672], ["Y", 0.8955, 0.5587, 0.659], ["Y", 0.2753, 0.249, 0.8144], ["O", 0.1785, 0.3247, 0.6752], ["O", 0.9837, 0.9901, 0.6205], ["O", 0.0477, 0.5329, 0.8984], ["O", 0.6781, 0.3779, 0.9614], ["Y", 0.4787, 0.2536, 0.6457], ["Er", 0.3861, 0.5215, 0.8725], ["O", 0.8508, 0.3986, 0.8362], ["O", 0.9701, 0.9388, 0.6753], ["O", 0.0836, 0.2707, 0.8106]]}, "definitions": "The barrier for holes is the channel's valence edge less the insulator's, and that for electrons is the insulator's conduction edge less the channel's. By our own rule, the glass's valence edge passes over one filled level for every 20 anions, which in oxides usually puts it 0.2 to 0.7 eV under the highest, and with nitrogen can put it further. Its conduction edge passes over up to as many empty levels that are spread over fewer than ten atoms.", "run_times": ["r²SCAN and HSE06 on the channel's crystal in our DFT code (4 atoms): 11 s on 16 vCPUs (Intel Xeon).", "melt, quench and vibrations of the glass with PET-MAD, 6 runs (100 atoms): 722 to 1,623 s each on 4 vCPUs (Intel Xeon).", "r²SCAN relaxation of the glass in our DFT code, 6 runs (100 atoms): 269 to 690 s each on 16 vCPUs (Intel Xeon).", "levels of the glass in our DFT code, once with HSE06 and twice with dielectric-dependent PBE0, 6 runs (100 atoms): 216 to 736 s each on 16 vCPUs (AMD EPYC, Intel Xeon).", "melt and quench of the insulator on the channel with PET-MAD, 10 runs (282 atoms): 687 to 2,097 s each on 16 vCPUs (AMD EPYC, Intel Xeon).", "r²SCAN relaxation of the stack in our DFT code, 10 runs (372 atoms): 693 to 1,261 s each on 16 vCPUs (Intel Xeon)."]}